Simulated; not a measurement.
{"reaction": "MoCl5 + H2O → MoCl4(OH) + HCl", "what": "Exchange of Cl in molybdenum pentachloride with H2O, in the gas", "ligands": {"OH": "hydroxo"}, "about": "Each species is calculated as one uncharged molecule in vacuum, in its lowest form found, whatever its form in a real solid, liquid or vapour. Molecules are chosen to fill series, and some have never been made.", "series": ["Exchange of Cl in MCl5 with H2O, in the gas", "Exchange of Cl in MoCl5 with a co-reactant, in the gas"], "method": {"program": "The DFT code, in Gaussian basis sets, with all electrons and scalar relativity (X2C).", "structures": "Shapes, conformers and spins were searched with the learned potential OrbMol-v2. The lowest few of each spin were then relaxed in PBE0-D3(BJ), which also gave the harmonic vibrations. That used x2c-TZVPPall on C and H, and the energies' basis on other atoms.", "energies": "Single points on those structures, each with a search for lower electronic states, in x2c-TZVPPall (quadruple zeta from K on) with added diffuse functions, and with no counterpoise correction. Open shells are unrestricted, and so is a singlet where that lowers it. Each species has the spin that is lowest in ωB97M-V, which is the main method. ωB97M(2) is a double hybrid. Its second-order term can fail badly for a partly filled d shell, above all in the first row.", "CCSD(T)": "On restricted Hartree–Fock orbitals, in x2c-TZVPPall, plus MP2's change on going to x2c-QZVPPall with added diffuse functions. Hf to Hg instead have cc-pwCVTZ-PP and cc-pwCVQZ-PP, with core potentials. The valence is correlated, with any shells just under it, and the rest is frozen. It isn't extrapolated to a complete basis.", "thermal_terms": "An ideal gas at 1 bar, of rigid rotors with PBE0-D3(BJ)'s unscaled harmonic vibrations. The entropy of modes under about 100 cm⁻¹ is damped by Grimme's formula. Only one conformer counts, so entropies and free energies of floppy molecules are rough. All the methods share these terms, and the spin–orbit shift.", "charges_and_bond_orders": "Intrinsic charges and spin populations come from the DFT code's own form of intrinsic atomic orbitals, and bond orders are Wiberg–Mayer indices in similar orbitals.", "spin_orbit_coupling": "Its shift is that of self-consistent two-component PBE0, in a triple-zeta basis with spin–orbit core potentials on heavy atoms. A light degenerate radical has its first-order lowering instead, and a free F, Cl or Br atom has its hydride's shift plus that lowering (an atom's from the DFT code's built-in PBE atom)."}, "check_against_measurements": "This reaction counts as unchecked, as the check had too few cases like it. On 30 measured exchange enthalpies (nearly all the mean, per ligand, of replacing all of a centre's halides, methyls or hydrides with HF or water), ωB97M-V is off by a mean of 5 kJ/mol (11%), and passes the marks that were set beforehand.", "check_of_the_search": "Of 139 random reactions that were searched again, with 2.5 times the effort and other random starts, 0 of 263 species and 2 of 32 saddles came out over 4 kJ/mol lower. The largest fall in a barrier was 41 kJ/mol (13%). The reaction enthalpies moved by a mean of 0.1 kJ/mol (0.04%). That leaves out 1 whose repeat hadn't ended.", "products_less_reactants": {"enthalpy_at_298_K_kJ_per_mol": {"ωB97M-V": -8.2, "PBE0-D3(BJ)": 1.1, "r²SCAN-D4": -4.2, "ωB97M(2)": -5.4, "CCSD(T)": -4.4}, "agreement": "The 5 values leave its sign open, as at least one is within 4 kJ/mol of zero. They span 9 kJ/mol, or 113% of ωB97M-V's.", "its_parts_kJ_per_mol": {"ωB97M-V electronic energy": -1.3, "spin–orbit shift": 0.5, "PBE0-D3(BJ) zero-point energy": -5.6, "heating to 298 K": -1.8}, "PBE0-D3(BJ)_entropy_at_298_K_J_per_mol_K": 11, "ωB97M-V_Gibbs_energy_at_1_bar_kJ_per_mol": {"298 K": -11, "500 K": -14, "700 K": -16}, "D3(BJ)_dispersion's_part_of_PBE0's_value_kJ_per_mol": 3.3}, "barrier": {"path": "One step, in the reactant's spin, in which one molecule of the co-reactant binds to the centre, and passes a hydrogen to the leaving ligand's donor atom. No other mechanism was searched, and one may be faster. Any complex of the two reactants isn't calculated here. Where a Lewis acid meets a base such as NH3 or H2O, the barrier from their complex can be higher by 100 kJ/mol or more.", "search": "It's the lowest found in 16 tries with the learned potential OrbMol-v2, refined in PBE0-D3(BJ). It was followed downhill to both sides in PBE0-D3(BJ) too.", "check_against_measurements": "This kind of step is unchecked, as the check had no such case. A check on 9 measured activation energies (of β-hydride elimination from alkyls of B, Al and Ga, and of the decay of SiH4, Si2H6 and GeH4) missed its marks, as only 5 gave a saddle in PBE0. With ωB97M-V added for such saddles, 9 of the same cases give one, and ωB97M-V is off by a mean of 10 kJ/mol (6.3%), and most on Si2H6, whose saddle lies under its products. Its changes between like molecules are 83% off, and too few are clear for a verdict.", "from_the_separate_reactants_to_the_saddle_without_tunnelling": {"enthalpy_at_298_K_kJ_per_mol": {"ωB97M-V": 17.7, "PBE0-D3(BJ)": 15.7, "r²SCAN-D4": 5.6, "ωB97M(2)": 16.3, "CCSD(T)": 18.8}, "agreement": "The 5 values agree on its sign. They span 13 kJ/mol, or 75% of ωB97M-V's.", "its_parts_kJ_per_mol": {"ωB97M-V electronic energy": 26.2, "spin–orbit shift": 1.2, "PBE0-D3(BJ) zero-point energy": -3.2, "heating to 298 K": -6.4}, "PBE0-D3(BJ)_entropy_at_298_K_J_per_mol_K": -145, "ωB97M-V_Gibbs_energy_at_1_bar_kJ_per_mol": {"298 K": 61, "500 K": 91, "700 K": 120}, "D3(BJ)_dispersion's_part_of_PBE0's_value_kJ_per_mol": -10.4}, "saddle_in_PBE0-D3(BJ)": {"imaginary_wavenumber_cm⁻¹": 570, "breaking": [{"bond": "O–H", "length_Å": 1.388, "order": 0.27}, {"bond": "Mo–Cl", "length_Å": 2.745, "order": 0.26}], "forming": [{"bond": "Cl–H", "length_Å": 1.419, "order": 0.63}, {"bond": "Mo–O", "length_Å": 1.994, "order": 0.68}], "moving_hydrogen's_intrinsic_charge_e": 0.28, "centre's_intrinsic_charge_e": 1.31, "atoms_Å": "Mo 0.000 0.000 0.000; Cl -1.595 0.292 -1.502; Cl -1.006 -1.296 1.511; Cl -0.511 1.854 1.286; Cl 1.021 -1.819 -0.898; Cl 1.421 1.505 -1.803; O 1.848 0.426 0.616; H 2.040 1.049 -0.610; H 1.822 1.150 1.254"}}, "rates": {"method": "Transition-state theory for this one path, with no tunnelling or recrossing, for a free precursor molecule in 100 Pa of the co-reactant. It's capped where the step or its reverse would outrun the collisions of hard spheres 5 Å across. Where the two bind by over about 90 kJ/mol, most of the precursor can be held as their complex, and reacts more slowly than this. It's the forward rate alone, in the high-pressure limit, so a small molecule at a reactor's pressure can be far slower, and a surface far faster. The rates aren't checked against measurements, and an error of 10 kJ/mol changes one 8-fold at 300 °C. The methods share their entropies, whose error can be tenfold too, and isn't in the spread.", "200 °C": {"log10_of_the_rate_per_s": {"ωB97M-V": 0.4, "PBE0-D3(BJ)": 0.7, "r²SCAN-D4": 1.8, "ωB97M(2)": 0.6, "CCSD(T)": 0.3}, "spread_across_methods_in_powers_of_ten": 1.5, "in_ωB97M-V": {"set_by": "the saddle", "ΔH_kJ_per_mol": 17, "log10_of_the_prefactor_of_exp(−ΔH/RT)_per_s": 2.3}}, "300 °C": {"log10_of_the_rate_per_s": {"ωB97M-V": 0.8, "PBE0-D3(BJ)": 1.0, "r²SCAN-D4": 2.0, "ωB97M(2)": 1.0, "CCSD(T)": 0.7}, "spread_across_methods_in_powers_of_ten": 1.2, "in_ωB97M-V": {"set_by": "the saddle", "ΔH_kJ_per_mol": 17, "log10_of_the_prefactor_of_exp(−ΔH/RT)_per_s": 2.4}}, "400 °C": {"log10_of_the_rate_per_s": {"ωB97M-V": 1.1, "PBE0-D3(BJ)": 1.3, "r²SCAN-D4": 2.1, "ωB97M(2)": 1.3, "CCSD(T)": 1.1}, "spread_across_methods_in_powers_of_ten": 1.0, "in_ωB97M-V": {"set_by": "the saddle", "ΔH_kJ_per_mol": 18, "log10_of_the_prefactor_of_exp(−ΔH/RT)_per_s": 2.5}}}, "species": [{"species": "MoCl5", "name": "molybdenum pentachloride", "formula": "Cl5Mo", "spin": "doublet", "⟨S²⟩_in_ωB97M-V": 0.757, "starts_relaxed": {"by the learned potential": 16, "by DFT, until clearly higher": 6}, "in_PBE0-D3(BJ)": {"bonds_to_the_centre": [{"ligand": "Cl", "count": 2, "distances_Å": {"Mo–Cl": 2.229}, "bond_order": 1.02, "relaxed_force_constant_N_per_m": 234, "ligand's_intrinsic_charge_e": -0.21}, {"ligand": "Cl", "count": 2, "distances_Å": {"Mo–Cl": 2.291}, "bond_order": 0.89, "relaxed_force_constant_N_per_m": 210, "ligand's_intrinsic_charge_e": -0.31}, {"ligand": "Cl", "count": 1, "distances_Å": {"Mo–Cl": 2.205}, "bond_order": 1.07, "relaxed_force_constant_N_per_m": 226, "ligand's_intrinsic_charge_e": -0.17}], "angles_degrees": {"Cl–Mo–Cl": [89, 93, 119, 121, 174]}, "centre's_charge_e": {"intrinsic": 1.2, "Bader": 2.09}, "centre's_intrinsic_spin_population": 0.89, "dipole_moment_D": 0.82, "highest_filled_level_eV": -7.73, "orbital_gap_eV": 2.44, "zero_point_energy_kJ_per_mol": 17.7, "entropy_at_298_K_J_per_mol_K": 401, "strongest_harmonic_infrared_bands_[cm⁻¹,km/mol]": [[151, 13], [180, 4], [396, 198], [429, 148], [452, 115]], "atoms_Å": "Mo 0.000 0.000 0.000; Cl -1.721 0.029 -1.417; Cl -1.262 -1.284 1.418; Cl 0.102 1.559 1.590; Cl 1.571 -1.539 -0.168; Cl 1.106 1.438 -1.401"}}, {"species": "H2O", "name": "water", "formula": "H2O", "smiles": "O", "spin": "singlet"}, {"species": "MoCl4(OH)", "name": "tetrachloro(hydroxo)molybdenum", "formula": "HCl4MoO", "spin": "doublet", "⟨S²⟩_in_ωB97M-V": 0.756, "starts_relaxed": {"by the learned potential": 24, "by DFT, until clearly higher": 5}, "in_PBE0-D3(BJ)": {"bonds_to_the_centre": [{"ligand": "Cl", "count": 1, "distances_Å": {"Mo–Cl": 2.211}, "bond_order": 1.05, "relaxed_force_constant_N_per_m": 246, "ligand's_intrinsic_charge_e": -0.2}, {"ligand": "Cl", "count": 1, "distances_Å": {"Mo–Cl": 2.321}, "bond_order": 0.79, "relaxed_force_constant_N_per_m": 183, "ligand's_intrinsic_charge_e": -0.37}, {"ligand": "Cl", "count": 1, "distances_Å": {"Mo–Cl": 2.242}, "bond_order": 0.98, "relaxed_force_constant_N_per_m": 237, "ligand's_intrinsic_charge_e": -0.26}, {"ligand": "Cl", "count": 1, "distances_Å": {"Mo–Cl": 2.278}, "bond_order": 0.92, "relaxed_force_constant_N_per_m": 223, "ligand's_intrinsic_charge_e": -0.29}, {"ligand": "OH", "count": 1, "distances_Å": {"Mo–O": 1.846}, "bond_order": 1.06, "relaxed_force_constant_N_per_m": 344, "ligand's_intrinsic_charge_e": -0.24}], "angles_degrees": {"Cl–Mo–Cl": [88, 90, 94, 96, 117, 170], "Cl–Mo–O": [85, 87, 120, 123]}, "centre's_charge_e": {"intrinsic": 1.36, "Bader": 2.23}, "centre's_intrinsic_spin_population": 0.9, "dipole_moment_D": 1.31, "highest_filled_level_eV": -7.65, "orbital_gap_eV": 2.53, "zero_point_energy_kJ_per_mol": 50.9, "entropy_at_298_K_J_per_mol_K": 414, "strongest_harmonic_infrared_bands_[cm⁻¹,km/mol]": [[392, 186], [451, 101], [536, 92], [710, 217], [830, 158]], "atoms_Å": "Mo 0.000 0.000 0.000; Cl 0.786 -1.823 -0.974; Cl -1.618 -1.138 1.213; Cl 0.943 0.607 1.941; Cl 1.357 1.449 -1.117; O -1.416 0.964 -0.690; H -2.277 0.660 -0.374"}}, {"species": "HCl", "name": "hydrogen chloride", "formula": "HCl", "smiles": "Cl", "spin": "singlet"}], "run_times": ["search over shapes, conformers and spins, with the learned potential OrbMol-v2, 4 runs (2 to 7 atoms): 9 to 23 s each on 4 vCPUs (AMD EPYC).", "PBE0-D3(BJ) relaxations and vibrations, in the DFT code, 4 runs (2 to 7 atoms): 4 to 1,961 s each on 4 vCPUs (AMD EPYC).", "single points in four functionals, with PBE0's charges and bond orders, in the DFT code, 4 runs (2 to 7 atoms): 8 to 171 s each on 4 vCPUs (AMD EPYC).", "PBE0 single points without and with spin–orbit coupling, in the DFT code, 5 runs (2 to 9 atoms): 3 to 161 s each on 4 vCPUs (AMD EPYC).", "CCSD(T) in a triple-zeta basis, and MP2 in a quadruple-zeta one, in the DFT code, 2 runs (6 to 7 atoms): 484 to 553 s each on 16 vCPUs (AMD EPYC).", "CCSD(T) in a triple-zeta basis, and MP2 in a quadruple-zeta one, in the DFT code, 2 runs (2 to 3 atoms): 3 s each on 4 vCPUs (AMD EPYC).", "search for the saddle point, with the learned potential OrbMol-v2 (9 atoms): 101 s on 4 vCPUs (AMD EPYC).", "PBE0-D3(BJ) saddle search and vibrations, in the DFT code (9 atoms): 1,073 s on 8 vCPUs (AMD EPYC).", "single points in four functionals, with PBE0's charges and bond orders, in the DFT code (9 atoms): 122 s on 8 vCPUs (AMD EPYC).", "CCSD(T) in a triple-zeta basis, and MP2 in a quadruple-zeta one, in the DFT code, in which at least one calculation stopped for want of memory (9 atoms): 276 s on 16 vCPUs (AMD EPYC).", "CCSD(T) in a triple-zeta basis, and MP2 in a quadruple-zeta one, in the DFT code (9 atoms): 744 s on 32 vCPUs (AMD EPYC)."]}